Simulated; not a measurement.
{"molecule": "W(OMe)3", "what": "How trimethoxotungsten ionises, takes up an electron and breaks into ions, in the gas", "formula": "C3H9O3W", "ligands": {"OMe": "methoxo"}, "about": "Each species is calculated as one molecule in vacuum, in its lowest form found. Molecules are chosen to fill series, and some have never been made.", "series": ["The ions of M(OMe)3, in the gas", "The ions of WX3, in the gas", "The ions of W(OMe)ₙ, in the gas", "Ions by the loss of OMe from M(OMe)3, in the gas", "Ions by the loss of X from WX3, in the gas", "Ions by the loss of OMe from W(OMe)ₙ, in the gas"], "method": {"program": "PySCF 2.15.1, with density fitting. Our own code converges most of its orbitals, by direct minimisation, moves the atoms, and does some of its sums in a faster order.", "structures": "Relaxed in ωB97X-D3(BJ) and def2-TZVP (def2-SVP on C and H past 12 atoms), with core potentials beyond Kr, and with diffuse s and p functions for an anion. Differences of its forces gave the harmonic vibrations. Hirshfeld's charges and spins rest on spherical, spin-restricted Hartree–Fock atoms in their ground configurations, with fractional fillings.", "search": "A neutral's shapes, conformers and spins were searched with the learned potential OrbMol-v2, and then with DFT. Each ion was relaxed in its likely spins, first in def2-SVP, from the neutral's structure, from forms that the potential proposed and, with up to 8 atoms, from stretched and bent ones. It's the lowest form that any start reached, even if its bonds changed. Other isomers weren't searched for, and may lie lower.", "energies": "Differences of single points on those structures, with all electrons and scalar relativity (X2C), in x2c-TZVPPall with diffuse s, p and d functions (on H, x2c-TZVPall with a diffuse s). Each electronic state is the lowest found in ωB97X-D3(BJ), and the other methods start from it. Open shells are unrestricted, and so is a singlet where that was found to lower it. The main method is ωB97M-V, whose VV10 term is added after convergence, and B2GP-PLYP is a double hybrid. Each species has the spin that is lowest in ωB97M-V, unless all three other functionals put another lower. PBE0, and r²SCAN more so, tend to spread a hole or an extra electron too widely, which makes such ions too stable. An anion counts only if it holds its electron, in ωB97M-V and at its own structure, since the energy of one that doesn't depends on the basis.", "CCSD(T)": "On BHandHLYP's determinant of the same state, in x2c-QZVPPall with diffuse s to f functions (on H, x2c-TZVPPall with diffuse s and p). The empty orbitals are cut to the natural ones with fillings over about 10⁻⁴, and MP2 adds the rest. The valence is correlated, with the outer core of groups 1 to 12 and the filled d shell of groups 13 and 14. It isn't extrapolated to a complete basis.", "shared_terms": "Every method's value includes the same spin–orbit shift, from two-component X2C with Boettger's screening, in a split-valence basis, with 30% exact and 70% non-collinear Slater exchange, whose spin part is scaled where a transition metal's spin would otherwise change. In tests that scaling itself lowered a state by up to 0.14 eV (2% of an ionisation energy), and which states had it isn't recorded. The shift can also miss much of a degenerate level's lowering, which matters most in small radicals of heavy metals. Adiabatic values and thresholds are for 0 K, with the same unscaled zero-point energies. Vertical ones have none. An affinity is positive where the anion lies below the neutral.", "neutrals_whose_search_was_refined_in_PBE0-D3(BJ)_in_dft": ["OCH3"]}, "checks_against_measurements": ["On 24 measured vertical ionisation energies of transition metals' compounds (d⁰ and d¹⁰ halides and oxides, metallocenes and two carbonyls), ωB97M-V is off by a mean of 0.22 eV (2.3%), which passes the limit of 5% that was set beforehand, as do its trends. It had no case like this one, so this counts as unchecked.", "On 23 measured adiabatic ionisation energies of transition metals' compounds (small oxides, carbonyls, Cp compounds and three monofluorides), ωB97M-V is off by a mean of 0.22 eV (2.9%), which passes the limit of 5% that was set beforehand, as do its trends. It had no case like this one, so this counts as unchecked.", "On 36 measured adiabatic electron affinities of transition metals' compounds (mostly oxides and carbonyls, with only two halides), ωB97M-V is off by a mean of 0.20 eV (9.8%), which passes the limit of 12% that was set beforehand, as do its trends. It had no case like this one, so this counts as unchecked.", "On 14 measured vertical detachment energies (two thirds of them of metal halides' closed-shell anions), ωB97M-V is off by a mean of 0.13 eV (2.7%), but that is too few to judge. It gave no value for 1 more. Its mean signed error is -2.0%, and its largest is 0.22 eV. Its differences between related molecules are 17% off, and 5 of the 5 that are clearly not zero have the right sign. The other methods' mean errors are PBE0-D3(BJ) 11.1% on 14, r²SCAN-D4 15.0% on 14, B2GP-PLYP-D3(BJ) 5.4% on 14, CCSD(T) 1.2% on 14.", "On 16 measured thresholds of dissociative ionisation (of halomethanes, three hydrides and three carbonyls), ωB97M-V is off by a mean of 0.25 eV (2.1%), which passes the limit of 3% that was set beforehand, as do its trends. It had no case like this one, so this counts as unchecked.", "Vertical affinities and the other thresholds have no check of their own."], "check_of_the_search": "120 of these molecules, of up to 25 atoms, were drawn at random and calculated again from other starts, with twice the search. Of 63 main-group ones, 59 kept their ionisation energies and adiabatic affinity within 0.05 eV (about 0.5% of an ionisation energy), and in 1 a value changed by over 0.2 eV or only one search found the ion. Of 57 with a transition metal, 54 kept their ionisation energies and adiabatic affinity within 0.05 eV (about 0.5% of an ionisation energy), and in none a value changed by over 0.2 eV or only one search found the ion.", "check_in_a_second_code": "Psi4 1.11 repeated ωB97M-V's single points for 56 small molecules drawn at random, from its own first guess and with no search for the electronic state. Of 99 adiabatic ionisation energies and affinities, 88 agree within 0.02 eV (about 0.2% of an ionisation energy, or 1% of an affinity), and 9 differ by over 0.1 eV. In 8 of those Psi4's total energies are the higher, as they would be if it stopped in a higher state. The median difference is 0.3 meV. ", "doubts": ["Some of these results are doubtful; see the notes after them."], "ionisation": {"vertical_ionisation_energy": {"eV": {"ωB97M-V": 6.34, "PBE0-D3(BJ)": 6.09, "r²SCAN-D4": 6.02, "B2GP-PLYP-D3(BJ)": 6.17, "CCSD(T)": 6.27}, "agreement": "They agree on its sign, and span 0.32 eV (5% of ωB97M-V's).", "of_which_eV": {"spin–orbit": 0.01}}, "adiabatic_ionisation_energy": {"eV": {"ωB97M-V": 5.41, "PBE0-D3(BJ)": 5.4, "r²SCAN-D4": 5.38, "B2GP-PLYP-D3(BJ)": 5.25, "CCSD(T)": 5.35}, "agreement": "They agree on its sign, and span 0.16 eV (3% of ωB97M-V's).", "of_which_eV": {"zero-point": 0.04, "spin–orbit": -0.04}}, "the_ion's_relaxation_from_the_neutral's_structure_in_ωB97M-V_eV": -0.91, "the_orbital_that_is_emptied_in_ωB97M-V": {"percent_on": {"W 5d": 60, "W 6s": 37}, "rms_radius_Å": 1.6, "without_that_electron_it_is_a": "triplet"}}, "attachment": {"adiabatic_electron_affinity": {"of_which_eV": {"zero-point": 0.07, "spin–orbit": -0.07}}, "anion's_vertical_detachment_energy": {"eV": {"ωB97M-V": 0.6, "PBE0-D3(BJ)": 0.46, "r²SCAN-D4": 0.52, "B2GP-PLYP-D3(BJ)": 0.59, "CCSD(T)": 0.69}, "agreement": "They agree on its sign, and span 0.23 eV (38% of ωB97M-V's).", "of_which_eV": {"spin–orbit": 0.0}}, "the_extra_electron's_orbital_in_the_relaxed_anion_in_ωB97M-V": {"percent_on": {"W 5d": 46, "W 6s": 42, "beyond the free atoms' filled and partly filled shells": 6}, "rms_radius_Å": 2.2, "without_that_electron_it_is_a": "quartet"}, "notes": ["At the neutral's structure, W(OMe)3⁻ isn't bound in these calculations, so no vertical affinity is given."]}, "breaking": {"a_threshold_is": "The least energy that an electron has to bring, for two parts at rest in their lowest forms. An ion can appear later than that, since no barrier or rate of breaking is calculated, and attachment happens only at the molecule's resonances, which aren't calculated either. A negative threshold means that the step gives out energy. To break a bond into neutrals or an ion pair, an electron usually has to excite the molecule first, which can take several eV more than the energy given. Only the breaks that are listed were calculated, and another, such as one within a ligand or the loss of H2 or HX, may need less.", "breaks": [{"parts": [{"species": "W(OMe)2", "name": "dimethoxotungsten", "spins": {"W(OMe)2": "triplet", "W(OMe)2⁺": "quartet", "W(OMe)2⁻": "quartet"}, "in_ωB97M-V_eV": {"adiabatic ionisation energy": 6.76, "adiabatic electron affinity": -0.01}}, {"species": "OCH3", "name": "methoxy radical", "spins": {"OCH3": "doublet", "OCH3⁺": "singlet", "OCH3⁻": "singlet"}, "in_ωB97M-V_eV": {"adiabatic ionisation energy, to OCH3⁺ (rearranged)": 7.17, "adiabatic electron affinity": 1.46}, "notes": ["OCH3⁺ has 1 stretched or broken C–H bond (1.89 Å) and 1 new O–H contact at a bonding distance (0.98 Å).", "In the search's def2-SVP, the lowest form with the neutral's bonds is a triplet 3.5 eV higher, which may not be a minimum."]}], "thresholds": [{"bond dissociation energy at 0 K": "W(OMe)3 → W(OMe)2 + OCH3", "eV": {"ωB97M-V": 3.47, "PBE0-D3(BJ)": 3.56, "r²SCAN-D4": 3.82, "B2GP-PLYP-D3(BJ)": 3.68, "CCSD(T)": 3.64}, "agreement": "They agree on its sign, and span 0.35 eV (10% of ωB97M-V's).", "of_which_eV": {"zero-point": -0.12, "spin–orbit": 0.02}}, {"dissociative ionisation": "e⁻ + W(OMe)3 → W(OMe)2⁺ + OCH3 + 2 e⁻", "eV": {"ωB97M-V": 10.24, "PBE0-D3(BJ)": 9.9, "r²SCAN-D4": 9.94, "B2GP-PLYP-D3(BJ)": 10.19, "CCSD(T)": 10.16}, "agreement": "They agree on its sign, and span 0.34 eV (3% of ωB97M-V's).", "of_which_eV": {"zero-point": -0.11, "spin–orbit": 0.08}, "dissociation_energy_of_W(OMe)3⁺_into_these_in_ωB97M-V_eV": 4.83}, {"dissociative ionisation": "e⁻ + W(OMe)3 → W(OMe)2 + OCH3⁺ (rearranged) + 2 e⁻", "eV": {"ωB97M-V": 10.65, "PBE0-D3(BJ)": 10.92, "r²SCAN-D4": 11.26, "B2GP-PLYP-D3(BJ)": 10.85, "CCSD(T)": 10.78}, "agreement": "They agree on its sign, and span 0.61 eV (6% of ωB97M-V's).", "of_which_eV": {"zero-point": -0.01, "spin–orbit": 0.02}, "dissociation_energy_of_W(OMe)3⁺_into_these_in_ωB97M-V_eV": 5.24}, {"dissociative attachment": "e⁻ + W(OMe)3 → W(OMe)2⁻ + OCH3", "eV": {"ωB97M-V": 3.49, "PBE0-D3(BJ)": 3.49, "r²SCAN-D4": 3.71, "B2GP-PLYP-D3(BJ)": 3.79, "CCSD(T)": 3.57}, "agreement": "They agree on its sign, and span 0.30 eV (9% of ωB97M-V's).", "of_which_eV": {"zero-point": -0.2, "spin–orbit": 0.08}, "dissociation_energy_of_W(OMe)3⁻_into_these_in_ωB97M-V_eV": 3.72}, {"dissociative attachment": "e⁻ + W(OMe)3 → W(OMe)2 + OCH3⁻", "eV": {"ωB97M-V": 2.01, "PBE0-D3(BJ)": 2.18, "r²SCAN-D4": 2.43, "B2GP-PLYP-D3(BJ)": 2.18, "CCSD(T)": 2.1}, "agreement": "They agree on its sign, and span 0.42 eV (21% of ωB97M-V's).", "of_which_eV": {"zero-point": -0.15, "spin–orbit": 0.02}, "dissociation_energy_of_W(OMe)3⁻_into_these_in_ωB97M-V_eV": 2.24}, {"ion pair": "e⁻ + W(OMe)3 → W(OMe)2⁺ + OCH3⁻ + e⁻", "eV": {"ωB97M-V": 8.77, "PBE0-D3(BJ)": 8.53, "r²SCAN-D4": 8.55, "B2GP-PLYP-D3(BJ)": 8.7, "CCSD(T)": 8.62}, "agreement": "They agree on its sign, and span 0.24 eV (3% of ωB97M-V's).", "of_which_eV": {"zero-point": -0.14, "spin–orbit": 0.09}}]}], "notes": ["In ωB97M-V the lowest dissociative ionisation here is e⁻ + W(OMe)3 → W(OMe)2⁺ + OCH3 + 2 e⁻, at 10.24 eV. It's the lowest in the other methods too.", "In ωB97M-V the lowest dissociative attachment here is e⁻ + W(OMe)3 → W(OMe)2 + OCH3⁻, at 2.01 eV. It's the lowest in the other methods too."]}, "structures": [{"species": "W(OMe)3", "spin": "doublet", "⟨S²⟩_in_ωB97M-V": 0.75, "spins_relaxed": ["doublet", "quartet"], "electronic_energies_of_other_low_spins_over_this_one_eV": {"quartet": {"ωB97M-V": 0.22, "PBE0-D3(BJ)": 0.02, "r²SCAN-D4": 0.09, "B2GP-PLYP-D3(BJ)": 0.26}}, "starts_relaxed": {"by the learned potential": 66, "by DFT": 3}, "in_ωB97X-D3(BJ)": {"parts": [{"part": "W", "count": 1, "Hirshfeld_charge_e": 0.34, "Hirshfeld_spin": 0.88}, {"part": "OMe", "count": 2, "distances_Å": {"W–O": 1.83}, "Hirshfeld_charge_e": -0.09, "Hirshfeld_spin": 0.02}, {"part": "OMe", "count": 1, "distances_Å": {"W–O": 1.878}, "Hirshfeld_charge_e": -0.16, "Hirshfeld_spin": 0.09}], "angles_degrees": {"O–W–O": [108, 144]}, "zero_point_energy_eV": 3.418, "atoms_Å": "W 0.000 0.000 0.000; C 1.099 0.198 -2.999; O 0.420 0.148 -1.775; H 0.387 0.026 -3.822; H 1.564 1.188 -3.129; H 1.881 -0.578 -3.032; C 1.560 -0.111 2.794; O 0.707 -0.043 1.686; H 2.335 -0.878 2.631; H 2.044 0.865 2.955; H 0.977 -0.374 3.692; C -2.545 -1.500 0.122; O -1.855 -0.259 0.138; H -3.624 -1.294 0.222; H -2.375 -2.041 -0.823; H -2.230 -2.146 0.958"}}, {"species": "W(OMe)3⁺", "spin": "singlet", "spins_relaxed": ["singlet", "triplet"], "starts_relaxed": {"by the learned potential": 56, "by DFT": 4}, "in_ωB97X-D3(BJ)": {"parts": [{"part": "W", "count": 1, "Hirshfeld_charge_e": 0.71}, {"part": "OMe", "count": 3, "distances_Å": {"W–O": 1.776}, "Hirshfeld_charge_e": 0.1}], "angles_degrees": {"O–W–O": [120]}, "zero_point_energy_eV": 3.455, "atoms_Å": "W 0.000 0.000 0.000; C 0.160 3.107 -0.788; O 0.092 1.720 -0.435; H 0.071 3.703 0.129; H 1.127 3.286 -1.278; H -0.669 3.321 -1.475; C -0.787 -0.856 2.991; O -0.435 -0.476 1.655; H -0.041 -1.578 3.348; H -0.790 0.045 3.618; H -1.785 -1.313 2.960; C 0.591 -2.252 -2.208; O 0.333 -1.244 -1.223; H 1.287 -1.839 -2.950; H -0.366 -2.514 -2.678; H 1.028 -3.124 -1.704"}}, {"species": "W(OMe)3⁻", "spin": "triplet", "⟨S²⟩_in_ωB97M-V": 2.04, "spins_relaxed": ["singlet", "triplet", "quintet"], "electronic_energies_of_other_low_spins_over_this_one_eV": {"singlet": {"ωB97M-V": 0.45, "PBE0-D3(BJ)": 0.51, "r²SCAN-D4": 0.43, "B2GP-PLYP-D3(BJ)": 0.43}}, "starts_relaxed": {"by the learned potential": 84, "by DFT": 7}, "in_ωB97X-D3(BJ)": {"parts": [{"part": "W", "count": 1, "Hirshfeld_charge_e": 0.09, "Hirshfeld_spin": 1.78}, {"part": "OMe", "count": 3, "distances_Å": {"W–O": 1.94}, "Hirshfeld_charge_e": -0.36, "Hirshfeld_spin": 0.07}], "angles_degrees": {"O–W–O": [120]}, "zero_point_energy_eV": 3.343, "atoms_Å": "W 0.000 0.000 0.000; C 1.520 -0.364 -2.569; O 0.750 0.454 -1.731; H 0.970 -1.268 -2.897; H 1.805 0.207 -3.479; H 2.452 -0.711 -2.083; C 1.918 -0.569 2.242; O 1.025 0.313 1.617; H 2.762 -0.853 1.585; H 2.342 -0.081 3.146; H 1.427 -1.508 2.564; C -2.094 -2.153 0.084; O -1.767 -0.790 0.116; H -3.196 -2.269 0.167; H -1.773 -2.643 -0.856; H -1.632 -2.717 0.917"}}], "notes_on_the_results": {"doubts": ["In the reference determinant of B2GP-PLYP-D3(BJ), W(OMe)3⁻ is a mixture of spins (⟨S²⟩ is 2.17, against 2.00 for a pure triplet), which makes B2GP-PLYP-D3(BJ) less sure.", "The methods disagree on the spin of W(OMe)2: the singlet is lower in r²SCAN-D4, by up to 0.12 eV. The relaxed W(OMe)2 is taken as the triplet in every method."]}, "run_times": ["search over shapes, conformers and spins, with the learned potential OrbMol-v2, 2 runs (11 to 16 atoms): 38 to 99 s each on 4 vCPUs (AMD EPYC).", "ωB97X-D3(BJ) relaxations of a neutral species, with its vibrations, and its single points in four functionals and with spin–orbit coupling, and its ions at that structure, its Hartree–Fock orbitals and its dipole in small fields, in PySCF, 2 runs (11 to 16 atoms): 902 to 2,493 s each on 8 vCPUs (AMD EPYC).", "CCSD(T) in a quadruple-zeta basis, in PySCF, 5 runs (16 atoms): 1,980 to 9,490 s each on 32 vCPUs (AMD EPYC).", "search over the ions' shapes, conformers and spins, with the learned potential OrbMol-v2, 3 runs (5 to 16 atoms): 34 to 202 s each on 4 vCPUs (AMD EPYC).", "ωB97X-D3(BJ) relaxations of a cation, with its vibrations, and its single points in four functionals and with spin–orbit coupling, in PySCF, 2 runs (11 to 16 atoms): 797 to 1,086 s each on 8 vCPUs (AMD EPYC).", "ωB97X-D3(BJ) relaxations of an anion, with its vibrations, and its single points in four functionals and with spin–orbit coupling, in PySCF, 2 runs (11 to 16 atoms): 1,042 to 2,784 s each on 8 vCPUs (AMD EPYC).", "CCSD(T) in a quadruple-zeta basis, in PySCF, 5 runs (11 atoms): 1,081 to 2,587 s each on 16 vCPUs (AMD EPYC, Intel Xeon).", "ωB97X-D3(BJ) relaxations of a neutral species, with its vibrations, and its single points in four functionals and with spin–orbit coupling, and its ions at that structure, its Hartree–Fock orbitals and its dipole in small fields, in PySCF (5 atoms): 64 s on 4 vCPUs (AMD EPYC).", "CCSD(T) in a quadruple-zeta basis, in PySCF, 3 runs (5 atoms): 11 to 30 s each on 4 vCPUs (AMD EPYC).", "ωB97X-D3(BJ) relaxations of a cation, with its vibrations, and its single points in four functionals and with spin–orbit coupling, in PySCF (5 atoms): 71 s on 4 vCPUs (AMD EPYC).", "ωB97X-D3(BJ) relaxations of an anion, with its vibrations, and its single points in four functionals and with spin–orbit coupling, in PySCF (5 atoms): 70 s on 4 vCPUs (AMD EPYC)."]}